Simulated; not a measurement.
{"formula": "Ba2ZrTiO6", "space_group": "Fm-3m", "property": "core-level shift in X-ray photoemission", "of": {"line": "Ba 3d", "reference": "barium, in space group 229"}, "method": {"name": "r²SCAN without spin–orbit coupling, with a core electron taken out of one atom in a supercell of 80 atoms, and the valence electrons relaxed (ΔSCF). Our own script subtracts the reference crystal's result", "program": "VASP 6.6.1, with our DFT code and pydefect 0.10.1 for a charged supercell's images", "known_error": "In our tests on 16 lines of oxides with a gap, 11 shifts were 0.4 to 1.5 eV above the measured ones, by 1.1 on average, and the others, which were Ti's and those of the narrow-gap Bi₂O₂Se, were up to 0.8 below them."}, "notes": ["The hole leaves the supercell charged. The screening part includes a correction of +0.39 eV for its periodic images, with the electrons' permittivity of 5.1 that our DFT code gives in r²SCAN.", "Counted from the valence band's top, as the known error's measurements of such crystals are too, a shift tells as much of that top as of the atom's charge. Counted from the Fermi level, as most spectra are, the line would lie higher by up to that top's real distance from the conduction band. The top is r²SCAN's, whose error differs between kinds of state, so a small shift between two crystals with unlike tops may be the functional's.", "A positive shift is a higher binding energy than the reference's. The initial-state part is from the level's depth in the ground state, and the screening part is positive where the hole is screened less well than in the reference. Satellites, vibrations and surfaces are left out.", "The level's depth is from the crystal's own cell, and the screening part from two runs of the supercell with the same settings, with the hole and without. There the hole's atom is a species of its own, and the others may have softer PAW files.", "The reference was calculated at its measured structure.", "The remaining notes are on the crystal's structure and ground state.", "The gap in r²SCAN is typically 20 to 30% too narrow, by our tests."], "structure": {"cell": {"a": 8.191}, "sites": [["Ba", "8c", 0.25, 0.25, 0.25], ["Zr", "4a", 0, 0, 0], ["Ti", "4b", 0.5, 0.5, 0.5], ["O", "24e", 0.2573, 0, 0]], "relaxed_in": "r²SCAN", "starting_structure": "a calculated one from the Open Quantum Materials Database"}, "values": {"binding_energy_from_the_valence_band_top_eV": 777.61, "binding_energy_shift_eV": -2.89, "initial_state_part_eV": -4.64, "screening_part_eV": 1.75, "counted_from": "the valence band's top", "reference_counted_from": "the Fermi level"}, "ground_state": {"method": "r²SCAN", "program": "our DFT code", "energy_above_hull_meV_per_atom": 1, "magnetic_order": "none"}, "run_times": {"this_property": ["Our DFT code, r²SCAN DFPT permittivity and Born charges with their ground state (10 atoms, 5×5×5 k-mesh, further k-points of its own for the field's response): 14 s on 4 vCPUs (AMD EPYC).", "pydefect, image-charge correction: 2 s on 4 vCPUs (Intel Xeon).", "Its runs, timed or not, include those on its reference."]}}